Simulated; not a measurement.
{"formula": "Bi3SBr7", "space_group": "P3m1", "property": "one free layer's structure and bands, and the energy to peel it off the crystal", "method": {"name": "r²SCAN+rVV10, with HSE06 for the gap that is marked so", "program": "dft", "known_error": "In our tests its exfoliation energies lay within the wide scatter of measurements for three crystals and 35% under the one measurement for a fourth, the gaps of 11 monolayers were on average a fifth narrower than tunnelling spectra give on a substrate (which itself narrows them), and the ionisation energies of three dichalcogenides were within 0.15 eV of the usual values on a substrate, so that with the narrow gaps their affinities came out 0.4 to 0.6 eV too large, while wide-gap BN's ionisation energy was 1.5 eV too small. Those tests were all without HSE06."}, "notes": ["The layer is polar, so its ionisation energies and affinities are for its lower face and then its upper one, by the heights in its structure.", "The layer's other figures leave out spin–orbit coupling.", "The shortest contact between the crystal's layers is Br–Br.", "The layer was relaxed with about 14 Å of vacuum between its images, keeping its symmetry, and wasn't tested for distortions or unstable vibrations. Its cell is converged to about 0.3% by its stress, with any steps made between relaxations in fixed cells.", "The space group and the ground state are the bulk crystal's, as are the sizes of the errors in the later notes, though their warnings about the method hold for the layer too.", "The remaining notes are on the crystal's structure and ground state.", "Without spin–orbit coupling, the gap in r²SCAN+rVV10 of a compound of Pb, Bi or Po can be far wider than the real one, as it is in PbTe and Bi₂Te₃.", "With spin–orbit coupling a gap in r²SCAN+rVV10 is usually too narrow, so it needn't be nearer the real one than the gap without."], "caution": "Some of these results are doubtful; see the notes after them.", "values": {"exfoliation_energy_meV_per_Å2": 11.8, "exfoliation_energy_meV_per_atom": 62, "layer_band_gap_eV": 2.61, "layer_gap_is_direct": false, "layer_least_direct_gap_eV": 3.12, "layer_valence_top_at": "K", "layer_conduction_bottom_at": "Γ", "layer_band_gap_hse06_eV": 3.02, "layer_band_gap_with_spin_orbit_eV": 1.85, "layer_ionisation_energy_eV": [7.17, 7.2], "layer_electron_affinity_eV": [4.56, 4.59], "layer_step_in_vacuum_level_eV": 0.02, "layer_magnetic_order": "none", "layer_thickness_between_outermost_nuclei_Å": 3.46, "layer_strain_when_freed_percent": 0.0, "layer_spacing_in_the_crystal_Å": 6.34, "shortest_contact_between_layers_Å": 3.8}, "structure": {"free_layer": {"layer_group_in_its_standard_setting": "p3m1", "cell": {"a": 8.17, "b": 8.17, "gamma": 120.0}, "columns": ["element", "x", "y", "height_Å"], "atoms": [["Bi", 0.1721, 0.3442, 0.117], ["Bi", 0.1721, 0.8279, 0.117], ["Bi", 0.6558, 0.8279, 0.117], ["S", 0.3333, 0.6667, 1.562], ["Br", 0.0, 0.0, -1.731], ["Br", 0.0011, 0.5006, -1.58], ["Br", 0.4994, 0.5006, -1.58], ["Br", 0.4994, 0.9989, -1.58], ["Br", 0.335, 0.1675, 1.731], ["Br", 0.8325, 0.1675, 1.731], ["Br", 0.8325, 0.665, 1.731]], "relaxed_in": "r²SCAN+rVV10"}, "bulk_crystal": {"cell": {"a": 8.17, "c": 6.344}, "sites": [["Bi", "3d", 0.1607, 0.8393, 0], ["S", "1a", 0, 0, 0.2295], ["Br", "1b", "1/3", "2/3", 0.7147], ["Br", "3d", 0.5029, 0.4971, 0.2502], ["Br", "3d", 0.8343, 0.1657, 0.7298]], "relaxed_in": "r²SCAN+rVV10", "starting_structure": "a calculated one, made by putting other elements into a structure from the Materials Project or the Crystallography Open Database and relaxing it with the learned potential PET-OMat"}}, "ground_state": {"method": "r²SCAN+rVV10", "program": "dft", "energy_above_hull_meV_per_atom": 15, "magnetic_order": "none"}, "notes_on_the_results": {"notes": ["Where the edges lie is less sure than the gap, since other valleys may come close.", "In HSE06, by the DFT code, at the same positions and without spin–orbit coupling or a dipole correction, the layer's gap is 3.02 eV, indirect by 0.60 eV. The crystal's gap in HSE06 is 2.98 eV.", "In the DFT code's r²SCAN+rVV10, with no dipole correction, the layer's gap is 1.85 eV with spin–orbit coupling and 2.61 eV without."]}, "run_times": {"this_property": ["r²SCAN+rVV10 single point, 9 runs (11 atoms): from 10 s (45 k-points) to 30 s (9 k-points, cell with vacuum) on 4 vCPUs, summing to 3.0 min.", "r²SCAN+rVV10 relaxation in a fixed cell, 2 runs (11 atoms, 9 k-points, cell with vacuum, 4 steps): 38 to 42 s each on 4 vCPUs (Intel Xeon).", "r²SCAN+rVV10 single point with band energies, 6 runs (11 atoms, 9 k-points, cell with vacuum): from 9 s to 25 s (both of those: bands at 21 k-points) on 16 vCPUs, summing to 1.8 min.", "HSE06 single point with band energies (11 atoms, 9 k-points, bands at 3 k-points, cell with vacuum): 44 s on 32 vCPUs (Intel Xeon).", "HSE06 single point with band energies (11 atoms, 36 k-points, bands at 3 k-points): 42 s on 16 vCPUs (Intel Xeon).", "r²SCAN+rVV10+SOC single point with band energies, 2 runs (11 atoms, 9 k-points, cell with vacuum): 9 s (with a search for the band edges over many further k-points) and 12 s (bands at 9 k-points) on 16 vCPUs (AMD EPYC).", "Together these used 85 vCPU-minutes."]}}